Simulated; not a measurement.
{"formula": "Sc4RhAgAu2", "space_group": "R-3m", "property": "orbital make-up of the electronic states", "method": {"name": "r²SCAN, with Löwdin's projections of the states", "program": "our DFT code", "known_error": "In our tests on 61 crystals, our DFT code and VASP agreed within 0.05 eV on a centre and 1 point on a share nine times in ten, but another choice of orbitals often changes a share by 10 to 60% of itself, and typically moves a centre by 0.1 eV, or by 0.3 for an early metal's d and 0.7 for a metal's p."}, "notes": ["Our DFT code projects the states on free atoms' orbitals, made orthogonal by Löwdin's method, and our own script averages over energy, so counts and shares are approximate.", "A shell's centre is the mean energy of the middle 80% of its filled states, over all its element's atoms, and its marks are the means around their 10% and 90% points. Its count includes its share of the bonds, so a formally empty shell has one too.", "Energies are from the Fermi level, and states are counted down to −12 eV, or −17 for Sc 3d. A shell may have gaps between its marks, so its centre is a mean and needn't be a level. Weight in a distant band can pull a mark far out, and the centre too.", "Densities of states are of both spins, and are converged to about 5%, except beside narrow peaks and in dips. Those at the Fermi level are averaged over about 0.1 eV, so beside a steep edge they take in its tail.", "The rest of the states lies in shells that aren't named, such as most elements' outer s, or in no orbital, as between the atoms. Most metals' empty p shells aren't projected on, so their neighbours' counts and shares take in part of that weight.", "The d shell of Sc is wide enough to take in part of the neighbours' states, so its weight in the filled states and at the Fermi level can be too high.", "These states are calculated without spin–orbit coupling, which would split Au 5d."], "structure": {"cell": {"a": 4.739, "c": 23.184}, "sites": [["Sc", "6c", 0, 0, 0.1196], ["Sc", "6c", 0, 0, 0.3705], ["Rh", "3a", 0, 0, 0], ["Ag", "3b", 0, 0, 0.5], ["Au", "6c", 0, 0, 0.2462]], "relaxed_in": "r²SCAN", "starting_structure": "a calculated one from the Alexandria database"}, "values": {"filled_shells": {"Sc 3d": {"electrons_per_atom": 1.8, "centre_eV": -2.34, "lower_mark_eV": -5.6, "upper_mark_eV": -0.3}, "Rh 4d": {"electrons_per_atom": 8.5, "centre_eV": -2.64, "lower_mark_eV": -3.7, "upper_mark_eV": -1.8}, "Ag 4d": {"electrons_per_atom": 9.8, "centre_eV": -5.37, "lower_mark_eV": -6.1, "upper_mark_eV": -4.5}, "Au 5d": {"electrons_per_atom": 9.6, "centre_eV": -5.37, "lower_mark_eV": -5.9, "upper_mark_eV": -4.4}}, "states_at_the_fermi_level_per_eV_per_atom": 0.7, "mean_states_per_eV_per_atom_in_ranges_from_the_fermi_level": {"−1.5 to 0 eV": 0.49, "−0.3 to 0 eV": 0.6, "0 to 0.3 eV": 0.76, "0 to 1.5 eV": 1.09}, "shares_at_the_fermi_level_percent": {"Sc 3d": 58, "Rh 4d": 7, "Au 5d": 4, "Ag 4d": 1, "the rest": 29}, "states_at_the_fermi_level_per_eV_per_atom_of_its_element": {"Sc 3d": 0.82, "Rh 4d": 0.41, "Ag 4d": 0.066, "Au 5d": 0.12}}, "ground_state": {"method": "r²SCAN", "program": "our DFT code", "energy_above_hull_meV_per_atom": 32, "magnetic_order": "none"}, "notes_on_the_results": {"notes": ["Within 1.5 eV of the Fermi level the density of states, per eV and atom and averaged over about 0.1 eV, is highest (1.58) at +1.40 eV. Within 1.5 eV of the Fermi level it is lowest (0.30) at −1.30 eV."]}, "run_times": {"this_property": ["Our DFT code, r²SCAN single point with density of states (8 atoms, 9×9×9 k-mesh, 16×16×16 k-mesh for the density of states): 25 s on 16 vCPUs (AMD EPYC)."]}}